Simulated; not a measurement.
{"property": "adsorption energy", "adsorbate": "HBr", "adsorbate_name": "hydrogen bromide", "adsorbate_formula": "HBr", "surface": "bare Cu(100)", "series": ["Adsorption of the hydrides of Ge, As, Se and Br on bare Cu(100), changing the element", "Adsorption of the hydrogen halides on bare Cu(100), changing the halogen", "Adsorption of HBr on bare Cu, changing the face"], "definition": "The energy of the slab with one adsorbate, less those of the relaxed clean slab and the free adsorbate, so that a negative one means binding. It has no zero-point, thermal or spin–orbit term.", "method": "Plane-wave PAW DFT, with a dipole correction and Gaussian smearing of 0.2 eV, extrapolated to none. r²SCAN+rVV10 relaxed the slabs at a cutoff of 570 eV with a shifted 2×2 mesh, and their energies are single points with a shifted 4×4 mesh. rev-vdW-DF2, vdW-DF2 and RPBE each relaxed the lowest structure and its references again, with no search of its own (so a looser form may be lower in it) and with the slab scaled to its own lattice, at 510 eV (570 for vdW-DF2). The free adsorbate is in a box, at Γ with 0.01 eV of smearing. The DFT code's cutoffs are the middle of a smooth edge, and its single points have its search for lower electronic states. The slab's runs have no spin.", "slab": "The slab was cut from the bulk crystal, with 4 atomic layers. The lowest 2 are held at the bulk's places. Its cell has 64 Cu, and one adsorbate on one side, which is 0.99 per nm².", "search": "The learned potential PET-MAD with D3 and another learned potential proposed poses from 208 starts and 24 further moves. DFT took a few steps in 19 trials, and went on to relax 14. The search was for the whole molecule, and didn't look for its reactions, whose products may lie much lower. Whichever whole structure was lowest was relaxed further, with a tolerance of 0.005 eV/Å, and 2 that then reacted were dropped, with any similar ones. Starts were put in contact, so a barrier may lie between the gas and a structure here.", "known_errors": "Against 21 measured energies of atoms, CH₃, CO and NO on late transition metals, most at a higher coverage than ours, r²SCAN+rVV10 failed our check. It missed them by 0.55 eV on average (23% of their mean), always binding too strongly, and changes between like cases by 0.14 eV (38%). The other methods' errors in the energies were 20% in rev-vdW-DF2, 8% in vdW-DF2 and 8% in RPBE. For CO and NO alone r²SCAN+rVV10's error was 51%, and it put CO on another site on 4 of 5 metals where it is measured on top. None of those adsorbates had Br. Against the RPA on its own structures, on Cu, Ru, Mo and TiN, r²SCAN+rVV10 bound molecules more strongly by 0.42 eV on average (44%, in 38 cases), and atoms and radicals by 0.45 eV (12%, in 17). rev-vdW-DF2 did so by 21% and 13%. In 70 random cases, two searches that were at least as thorough as this one differed by over 0.05 eV in five (by up to 1.2 eV, or about 50%), and in a sixth only one of them found a minimum with the molecule whole. So a lower structure is missed in a few per cent or more. In 25 cases, 1.3 to 2 times the area moved the energy by 0.02 eV on average (1%), and 0.19 at most. On ten metallic faces two more held layers moved CO's and O's energies by 0.06 eV on average (2%), and by 0.13 at most.", "outcome": "Each start reacted when DFT relaxed it, or ended in or near a structure that reacted when it was relaxed further, so there is no value for the whole adsorbate. The rest is for the lowest product of those starts or of the same at other sites, which needn't be the lowest that there is.", "energy_of_that_product_eV": {"r²SCAN+rVV10": -2.22, "rev-vdW-DF2": -1.75, "vdW-DF2": -1.12, "RPBE": -1.19}, "agreement": "The 4 functionals agree on the sign. They span 1.10 eV, or 50% of r²SCAN+rVV10's value.", "in_r²SCAN+rVV10": {"geometry": {"about": "A bond here is a distance within 0.4 Å of the sum of two covalent radii, or 0.3 Å with H.", "binding": "It is split into Br (bonded to the surface's Cu) and H (bonded to the surface's Cu). Within the adsorbate 1 Br–H bond opened.", "bonds_to_the_surface": {"adsorbate Br to surface Cu": {"ang": [2.57, 2.57, 2.57, 2.57], "bond_index_ICOBI": [0.14, 0.14, 0.13, 0.13]}, "adsorbate H to surface Cu": {"ang": [1.84, 1.86, 1.89, 1.89], "bond_index_ICOBI": [0.14, 0.12, 0.12, 0.12]}}, "height_of_its_lowest_Br_over_the_outermost_Cu_ang": 1.85, "largest_move_in_the_slab_but_for_H_ang": {"Cu": 0.11}, "shortest_distance_to_its_periodic_images_ang": 8.03}, "rVV10's_term_within_the_whole_eV": -0.23, "bader_charges_e": {"net_on_the_adsorbate's_atoms": -0.77, "at_its_closest_bonds_before_and_after": {"adsorbate Br": [-0.13, -0.47], "adsorbate H": [0.13, -0.3], "surface Cu": [-0.02, 0.18]}}, "dipole_of_the_free_adsorbate_debye": 0.83, "work_function_clean_and_covered_eV": [4.66, 4.67], "d_band_centre_of_the_clean_site_from_the_fermi_level_eV": {"Cu": -2.5}, "other_relaxed_structures": [{"binding": "It is split into Br (bonded to the surface's Cu) and H (bonded to the surface's Cu). Within the adsorbate 1 Br–H bond opened.", "energy_from_the_same_zero_eV": -2.15}], "structure": {"about": "In Å, from the slab's nearest atom, with z along the outward normal.", "cell_ang": [[10.07, 0.0, 0.0], [0.0, 10.07, 0.0], [0.0, 0.0, 22.0]], "adsorbate": ["Br 1.31 -1.31 1.78", "H -1.23 1.23 0.60"], "nearest_atoms_of_the_slab": ["Cu 0.00 0.00 0.00", "Cu -2.46 2.46 -0.05", "Cu 0.02 2.47 -0.07", "Cu -2.47 -0.02 -0.07", "Cu -1.20 1.20 -1.86", "Cu 2.60 -0.01 -0.03", "Cu 2.60 -2.60 -0.03", "Cu 0.02 -2.60 -0.03", "Cu -3.73 1.22 -1.84", "Cu -1.22 3.73 -1.84", "Cu 1.31 1.20 -1.82", "Cu -1.20 -1.31 -1.82", "Cu 1.30 -1.30 -1.82"]}}, "as_the_other_functionals_relaxed_it": {"rev-vdW-DF2": {"lattice_longer_by_percent": 1.3, "bond_from_its_Br_to_Cu_ang": 2.6}, "vdW-DF2": {"lattice_longer_by_percent": 5.4, "bond_from_its_H_to_Cu_ang": 1.7}, "RPBE": {"lattice_longer_by_percent": 3.2, "bond_from_its_Br_to_Cu_ang": 2.66}}, "orbital_levels_from_the_vacuum_eV": {"about": "An empty level within 1.2 eV of the vacuum is left out.", "r²SCAN+rVV10": {"free_adsorbate": {"highest_filled": -7.74}}}, "runs_below": "They are those on the slab with its adsorbate, and any that ran out of memory. The references' had like inputs, and are left out with their warnings. The first steps were stopped after six on purpose, which the DFT code can call a failure.", "run_times": ["relaxations with a learned potential, and not DFT (66 atoms): 11 s on one shared H100.", "search for poses with the learned potential PET-MAD-S 1.6.0 and D3 (66 atoms): 324 s on 16 vCPUs (Intel Xeon).", "r²SCAN+rVV10 first steps from several poses in the DFT code, 6 runs (66 atoms): 125 to 887 s each on 8 vCPUs (AMD EPYC, Intel Xeon).", "r²SCAN+rVV10 relaxation, 16 runs (66 atoms): 42 to 749 s each on 8 vCPUs (AMD EPYC, Intel Xeon).", "r²SCAN+rVV10 forces at displaced structures, for vibrations, in the DFT code, 2 runs (66 atoms): 645 to 674 s each on 8 vCPUs (AMD EPYC).", "r²SCAN+rVV10 single point, 6 runs (66 atoms): 141 to 579 s each on 16 vCPUs (AMD EPYC, Intel Xeon).", "rev-vdW-DF2 relaxation (66 atoms): 40 s on 8 vCPUs (AMD EPYC).", "rev-vdW-DF2 single point (66 atoms): 46 s on 16 vCPUs (AMD EPYC).", "vdW-DF2 relaxation (66 atoms): 164 s on 8 vCPUs (AMD EPYC).", "vdW-DF2 single point (66 atoms): 56 s on 16 vCPUs (AMD EPYC).", "RPBE relaxation (66 atoms): 54 s on 8 vCPUs (AMD EPYC).", "RPBE single point (66 atoms): 45 s on 16 vCPUs (AMD EPYC)."]}